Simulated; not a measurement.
{"formula": "Y5CuAu4", "space_group": "P4/mmm", "property": "orbital make-up of the electronic states", "method": {"name": "r²SCAN, with Löwdin's projections of the states", "program": "our DFT code", "known_error": "In our tests on 61 crystals, our DFT code and VASP agreed within 0.05 eV on a centre and 1 point on a share nine times in ten, but another choice of orbitals often changes a share by 10 to 60% of itself, and typically moves a centre by 0.1 eV, or by 0.3 for an early metal's d and 0.7 for a metal's p."}, "notes": ["Our DFT code projects the states on free atoms' orbitals, made orthogonal by Löwdin's method, and our own script averages over energy, so counts and shares are approximate.", "A shell's centre is the mean energy of the middle 80% of its filled states, over all its element's atoms, and its marks are the means around their 10% and 90% points. Its count includes its share of the bonds, so a formally empty shell has one too.", "Energies are from the Fermi level, and states are counted down to −12 eV, or −17 for Y 4d. A shell may have gaps between its marks, so its centre is a mean and needn't be a level. Weight in a distant band can pull a mark far out, and the centre too.", "Densities of states are of both spins, and are converged to about 5%, except beside narrow peaks and in dips. Those at the Fermi level are averaged over about 0.1 eV, so beside a steep edge they take in its tail.", "The rest of the states lies in shells that aren't named, such as most elements' outer s, or in no orbital, as between the atoms. Most metals' empty p shells aren't projected on, so their neighbours' counts and shares take in part of that weight.", "The d shell of Y is wide enough to take in part of the neighbours' states, so its weight in the filled states and at the Fermi level can be too high.", "These states are calculated without spin–orbit coupling, which would split Au 5d."], "structure": {"cell": {"a": 3.565, "c": 17.798}, "sites": [["Y", "1a", 0, 0, 0], ["Y", "2g", 0, 0, 0.2026], ["Y", "2g", 0, 0, 0.4048], ["Cu", "1d", 0.5, 0.5, 0.5], ["Au", "2h", 0.5, 0.5, 0.1018], ["Au", "2h", 0.5, 0.5, 0.3046]], "relaxed_in": "r²SCAN", "starting_structure": "a calculated one from the Alexandria database"}, "values": {"filled_shells": {"Y 4d": {"electrons_per_atom": 2.2, "centre_eV": -2.45, "lower_mark_eV": -5.6, "upper_mark_eV": -0.3}, "Cu 3d": {"electrons_per_atom": 9.7, "centre_eV": -3.0, "lower_mark_eV": -3.4, "upper_mark_eV": -2.6}, "Au 5d": {"electrons_per_atom": 9.6, "centre_eV": -5.07, "lower_mark_eV": -5.7, "upper_mark_eV": -4.2}}, "states_at_the_fermi_level_per_eV_per_atom": 0.51, "mean_states_per_eV_per_atom_in_ranges_from_the_fermi_level": {"−1.5 to 0 eV": 0.57, "−0.3 to 0 eV": 0.54, "0 to 0.3 eV": 0.55, "0 to 1.5 eV": 0.77}, "shares_at_the_fermi_level_percent": {"Y 4d": 62, "Au 5d": 6, "Cu 3d": 2, "the rest": 31}, "states_at_the_fermi_level_per_eV_per_atom_of_its_element": {"Y 4d": 0.63, "Cu 3d": 0.096, "Au 5d": 0.073}}, "ground_state": {"method": "r²SCAN", "program": "our DFT code", "energy_above_hull_meV_per_atom": 38, "magnetic_order": "none"}, "notes_on_the_results": {"notes": ["Within 1.5 eV of the Fermi level the density of states, per eV and atom and averaged over about 0.1 eV, is highest (1.59) at +0.85 eV. It stays above half of that from +0.43 to +1.03 eV. Within 1.5 eV of the Fermi level it is lowest (0.23) at +1.20 eV."]}, "run_times": {"this_property": ["Our DFT code, r²SCAN single point with density of states (10 atoms, 300 k-points, 1,296-point k-mesh for the density of states): 22 s on 16 vCPUs (AMD EPYC)."]}}